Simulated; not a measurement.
{"formula": "NbPtAu", "space_group": "Cmcm", "property": "electric field gradients and quadrupole couplings", "method": {"name": "r²SCAN", "program": "dft", "known_error": "These runs use's own PAW data, which differ from the ground state's."}, "notes": ["The gradients are for atoms at rest. Vzz is the tensor's principal value of largest size. A coupling is the size of eQVzz/h, for the isotope's tabulated quadrupole moment Q (Stone, IAEA, INDC(NDS)-0833, 2021).", "Spin–orbit coupling is left out, which can move the gradients at and beside Pt and Au. In our tests it moved some heavy elements' by next to nothing, and Bi's in Bi₂Se₃ by over half.", "We haven't compared a gradient at Pt with measurement, so the known error doesn't cover it."], "caution": "Some of these results are doubtful; see the notes after them.", "values": {"sites": {"Nb": {"Vzz_1e21_V_per_m2": -4.31, "asymmetry": 0.51, "isotope": "93Nb", "quadrupole_coupling_size_MHz": 33.4, "highest_NQR_line_MHz": 5.44}, "Pt": {"Vzz_1e21_V_per_m2": 1.88, "asymmetry": 0.1}, "Au": {"Vzz_1e21_V_per_m2": -3.54, "asymmetry": 0.9, "Vzz_axis": "along c", "isotope": "197Au", "quadrupole_coupling_size_MHz": 46.8, "highest_NQR_line_MHz": 26.4}}}, "structure": {"cell": {"a": 2.833, "b": 15.415, "c": 4.593}, "sites": [["Nb", "4c", 0, 0.0548, 0.25], ["Pt", "4c", 0, 0.3953, 0.25], ["Au", "4c", 0, 0.7184, 0.25]], "relaxed_in": "r²SCAN", "starting_structure": "a calculated one from the Alexandria database"}, "ground_state": {"method": "r²SCAN", "program": "dft", "energy_above_hull_meV_per_atom": 96, "magnetic_order": "none"}, "notes_on_the_results": {"notes": ["At Au, a coarser mesh of k-points changes the gradient by 7%.", "By Löwdin's projections in the DFT code, Au's d orbitals hold 9.67 electrons, and dxy + dx²−y² − (dxz + dyz)/2 − dz² is −0.01, with z along the axis of Vzz. These counts move charge from anions to cations, so they compare only between sites with like neighbours, and to about 0.03 electron. A positive imbalance makes Vzz more positive, but uneven p orbitals, which aren't counted, often outweigh it.", "The gradient at Pt is what is left of large parts that cancel.", "The gradient at Au is less sure than the known error says. Those of linear gold(I) were 11 to 38% too small, and those of square-planar gold(III) up to 1.9 mm/s off, most of all where the measured one is near zero.", "At Nb and Pt, a coarser mesh of k-points may change the gradient by up to a quarter, or by 0.04 × 10²¹ V/m² where it is small.", "Where the asymmetry is near 1, Vzz's sign and axis say little.", "The remaining notes are on the crystal's structure and ground state.", "The crystal lies 96 meV per atom above another structure of this formula, one from our own calculations in space group C2/m."]}, "run_times": {"this_property": ["r²SCAN single point with electric field gradients (6 atoms, 4,160 k-points): 63 s on 4 vCPUs (Intel Xeon).", "r²SCAN single point with electric field gradients on a coarser k-mesh as a check (6 atoms, 1,800 k-points): 40 s on 4 vCPUs (Intel Xeon).", "r²SCAN single point (6 atoms, 972 k-points): 51 s on 4 vCPUs (Intel Xeon).", "Together these used 10 vCPU-minutes."]}}